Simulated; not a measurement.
{"material": "amorphous SiO₂/largely crystalline HfO₂ with an oxide layer of 75% Mo and 25% Ta", "family": "dipole layers between amorphous silica and largely crystalline hafnia", "design": {"dopant": "Ta", "codopant": "Mo", "share": 75}, "added_cations_1e14_per_cm2": {"Mo": 5.44, "Ta": 1.81}, "method": "Learned potentials made this structure. NEP89 quenched the two films, and PET-MAD relaxed them, and then, with every mass set to 25 u, melted the middle of the stack at 5000 K, held it at 3200 K for 4.5 ps, cooled it to 1400 K in 9 ps and then to 100 K, and relaxed it. r²SCAN at 500 eV (PAW, Γ point, dipole correction) then relaxed it for up to 12 steps, towards 0.12 eV/Å. Atoms tagged 0 stayed where the potentials put them, and those tagged 2 moved as one body. The undoped stacks' and crystalline oxides' values were calculated beforehand in the DFT code, with the same PAW files. A threshold shift is the vacuum step of a blank, which is the same stack with a layer of HfO₂, less this stack's.", "check_against_measurements": "This method missed its check: for six elements, differences between mean shifts were 0.32 V off, where 0.25 was allowed and predicting no change gives 0.44. That supports a large change's direction, and not its size. The other quantities are unchecked. No measured shift was compared for Mo.", "limits": "There is no silicon channel, gate metal or fixed charge, and the layer was put at the interface by hand. The potentials have no explicit long-range electrostatics. PET-MAD's energies favour large dipoles more than r²SCAN's do, so it probably exaggerates differences between layers. The slab's free faces can set its gap. The melt's height is fixed by an assumed volume for each oxide, which the added thickness mostly repeats.", "note": "This is one small glass. Its step scatters from glass to glass by 0.6 to 1.2 V, depending on the layer, so only the mean of many is a prediction. A state's shares are as the DFT code divides it among the atoms, and another division would give other shares.", "zero_of_the_shifts": "The blank only adds HfO₂ to HfO₂, which should shift nothing, yet its vacuum step lies 0.26 ± 0.05 V from that of the stack with no layer, for an unknown cause. So the zero of these shifts is unsure by about that much, and those from the blank were mostly more negative than the measured ones.", "threshold_shift_of_all_cells_V": {"mean": -0.42, "standard_error": 0.08, "cells": 127, "mean_from_the_stack_with_no_layer": -0.156}, "r2SCAN": {"vacuum_step_hafnia_less_silica_eV": -0.647, "slab_gap_eV": 1.45, "highest_filled_state_shares": {"O": 0.95, "Si": 0.0, "Hf": 0.05, "Mo": 0.0, "Ta": 0.0}, "lowest_empty_state_shares": {"O": 0.38, "Si": 0.01, "Hf": 0.01, "Mo": 0.6, "Ta": 0.01}, "threshold_shift_V": -1.033, "largest_force_left_eV_per_angstrom": 0.3, "dopants": {"Mo": {"effective_coordination_number": 4.1, "oxygen_bond_angstrom": 1.793, "share_of_its_oxygens_on_Si": 0.24, "share_of_its_oxygens_on_Hf": 0.28}, "Ta": {"effective_coordination_number": 4.89, "oxygen_bond_angstrom": 1.933, "share_of_its_oxygens_on_Si": 0.18, "share_of_its_oxygens_on_Hf": 0.45}}, "Si_O_Si_bridges": 44, "oxygens_on_one_Si": 8, "O_O_bonds": 0}, "structure_from_the_learned_potentials": {"cell_angstrom": [10.5, 10.5, 31.0], "elements": "O O Si O O Si O Si Si O O O Si O O O O O O O O O O Si O O O O O Si Si O Si Si O O O O Si O O O O Si Si O Si Si Si O O Si Si O Si O O O Si O O O Si O Si O O Si O O O Si O O Hf O O O Hf O Hf O O O O O O Hf O O Hf O O O O O Hf O Hf O Hf O Hf O Hf Hf O Hf Hf Hf O Hf O O Hf O O Hf O Hf O Hf O O O O O O O O Hf Hf O Hf O O O O Hf O Hf O O O O O O Mo O O O Ta O Mo O Ta Mo O Mo O O O Mo O O O O O Mo O O O O O O", "tags": "1011100100000111101111000110011001011110001000101000001011010010000110101212212112111221121111211222112222122221212121221122122111121112222112121111111111111111111111111111111", "positions_angstrom": [[6.52, 6.682, 10.956], [4.267, 9.809, 8.968], [3.976, 1.247, 11.805], [0.236, 2.844, 16.305], [1.714, 3.841, 9.448], [1.011, 0.326, 6.921], [6.202, 9.382, 7.047], [7.791, 2.117, 13.407], [4.406, 6.244, 7.389], [1.91, 1.123, 5.819], [3.037, 5.492, 7.78], [6.726, 3.792, 5.36], [10.164, 8.204, 6.808], [0.974, 6.226, 10.23], [7.724, 0.559, 13.049], [1.154, 10.363, 13.458], [9.763, 4.173, 10.59], [7.624, 4.59, 7.778], [3.472, 0.94, 13.336], [6.792, 2.952, 17.1], [3.988, 2.853, 11.64], [2.934, 0.779, 10.638], [8.337, 10.475, 8.038], [10.288, 6.881, 9.349], [7.386, 8.302, 9.086], [4.055, 5.412, 11.21], [7.325, 9.039, 11.545], [5.408, 3.419, 7.641], [9.9, 5.67, 8.343], [2.576, 10.406, 14.24], [6.566, 10.173, 12.384], [10.489, 1.35, 7.626], [3.357, 1.663, 6.346], [5.381, 6.086, 11.888], [8.288, 2.269, 6.706], [1.648, 4.307, 11.909], [2.085, 8.946, 10.494], [3.592, 4.45, 13.632], [7.63, 7.797, 10.563], [9.252, 4.658, 5.856], [2.946, 2.609, 7.627], [0.332, 9.541, 6.195], [5.449, 0.573, 11.575], [2.288, 4.052, 7.955], [7.985, 3.82, 6.388], [8.599, 2.178, 9.342], [8.373, 3.309, 10.488], [4.647, 9.438, 7.427], [2.762, 10.086, 9.526], [0.233, 6.815, 6.173], [1.908, 10.267, 8.145], [6.268, 4.406, 8.631], [8.918, 1.454, 7.944], [4.84, 5.424, 6.024], [3.252, 4.24, 12.02], [10.433, 8.205, 8.422], [4.811, 7.176, 12.928], [6.888, 3.961, 10.079], [7.622, 9.087, 7.701], [9.111, 7.153, 10.474], [4.16, 0.255, 6.574], [5.475, 5.844, 8.598], [0.82, 4.628, 10.539], [4.175, 7.852, 7.18], [10.364, 5.351, 6.811], [8.543, 8.26, 6.648], [1.026, 4.237, 6.954], [4.718, 8.382, 13.96], [2.874, 10.17, 19.272], [4.233, 2.712, 5.43], [8.205, 2.849, 12.034], [5.255, 3.833, 6.045], [8.114, 4.223, 21.808], [6.708, 0.762, 25.58], [7.179, 2.391, 21.506], [6.711, 4.261, 25.59], [1.457, 0.76, 25.581], [9.452, 7.248, 17.944], [2.752, 9.502, 25.212], [0.325, 7.774, 21.969], [7.014, 5.957, 21.534], [9.478, 2.51, 23.821], [5.67, 0.772, 21.984], [8.15, 0.55, 21.477], [6.595, 6.396, 17.527], [9.149, 7.762, 25.633], [6.756, 6.008, 23.628], [4.336, 4.288, 20.452], [4.231, 7.81, 18.157], [6.753, 9.512, 23.623], [1.72, 6.054, 21.496], [0.395, 0.895, 21.801], [9.57, 3.898, 18.203], [5.584, 7.7, 21.989], [6.757, 2.518, 23.626], [2.857, 4.284, 21.878], [9.564, 4.322, 20.344], [1.505, 6.006, 23.628], [2.755, 2.506, 25.214], [6.709, 7.763, 25.582], [6.96, 9.43, 21.438], [5.613, 4.248, 22.006], [8.004, 9.508, 25.207], [4.225, 9.504, 23.821], [0.091, 0.76, 24.107], [8.005, 2.508, 25.211], [0.34, 6.039, 20.074], [8.005, 6.008, 25.213], [2.753, 6.003, 25.216], [0.09, 7.758, 24.107], [3.898, 7.756, 25.638], [4.45, 0.822, 20.328], [3.903, 4.254, 25.64], [3.672, 5.79, 16.395], [5.339, 7.756, 24.111], [5.625, 5.991, 20.084], [4.227, 6.006, 23.828], [9.342, 0.491, 19.652], [1.456, 7.755, 25.583], [0.094, 4.259, 24.111], [8.333, 5.917, 19.958], [1.544, 9.624, 21.48], [9.149, 0.756, 25.632], [9.476, 9.51, 23.815], [1.469, 5.142, 17.539], [3.897, 0.75, 25.634], [1.507, 2.516, 23.627], [2.935, 0.647, 21.708], [0.339, 4.218, 21.987], [3.31, 2.522, 20.13], [4.406, 7.618, 20.289], [5.344, 4.258, 24.115], [8.788, 2.434, 20.166], [1.791, 2.52, 21.528], [5.834, 2.456, 19.983], [4.229, 2.508, 23.827], [1.503, 9.507, 23.624], [9.152, 4.257, 25.634], [5.338, 0.756, 24.108], [8.182, 9.326, 19.647], [9.521, 7.67, 20.176], [1.46, 4.258, 25.589], [0.194, 9.412, 19.992], [9.477, 6.009, 23.824], [3.156, 5.939, 20.039], [8.572, 2.374, 14.78], [4.585, 1.094, 17.995], [0.974, 3.586, 17.859], [0.65, 0.794, 18.268], [2.49, 0.14, 15.846], [8.124, 7.746, 21.687], [2.352, 0.629, 17.74], [6.234, 2.558, 13.791], [0.848, 9.271, 11.93], [10.007, 9.944, 11.162], [8.824, 2.791, 16.675], [8.333, 6.508, 16.796], [4.605, 4.2, 18.277], [4.894, 6.836, 16.871], [2.808, 7.987, 21.437], [8.734, 1.28, 17.712], [5.939, 5.184, 15.343], [5.068, 2.754, 17.427], [0.412, 7.778, 12.555], [5.134, 7.982, 15.482], [3.201, 8.918, 13.99], [5.751, 9.534, 13.613], [4.5, 2.929, 15.728], [5.284, 4.051, 14.267], [0.924, 3.254, 19.72], [8.654, 4.878, 16.123], [6.039, 4.878, 12.762], [5.39, 9.464, 20.105], [8.237, 7.554, 15.476], [2.559, 2.539, 17.58]]}, "structure_after_r2SCAN": {"cell_angstrom": [10.5, 10.5, 31.0], "elements": "O O Si O O Si O Si Si O O O Si O O O O O O O O O O Si O O O O O Si Si O Si Si O O O O Si O O O O Si Si O Si Si Si O O Si Si O Si O O O Si O O O Si O Si O O Si O O O Si O O Hf O O O Hf O Hf O O O O O O Hf O O Hf O O O O O Hf O Hf O Hf O Hf O Hf Hf O Hf Hf Hf O Hf O O Hf O O Hf O Hf O Hf O O O O O O O O Hf Hf O Hf O O O O Hf O Hf O O O O O O Mo O O O Ta O Mo O Ta Mo O Mo O O O Mo O O O O O Mo O O O O O O", "tags": "1011100100000111101111000110011001011110001000101000001011010010000110101212212112111221121111211222112222122221212121221122122111121112222112121111111111111111111111111111111", "positions_angstrom": [[6.57, 6.672, 10.959], [4.267, 9.809, 8.968], [4.063, 1.307, 11.738], [0.541, 3.019, 16.108], [1.743, 3.851, 9.452], [1.011, 0.326, 6.921], [6.202, 9.382, 7.047], [7.873, 2.161, 13.368], [4.406, 6.244, 7.389], [1.91, 1.123, 5.819], [3.037, 5.492, 7.78], [6.726, 3.792, 5.36], [10.164, 8.204, 6.808], [0.993, 6.242, 10.217], [7.831, 0.604, 12.987], [1.267, 10.424, 13.399], [9.815, 4.185, 10.561], [7.624, 4.59, 7.778], [3.577, 1.02, 13.275], [7.158, 3.17, 17.086], [4.046, 2.904, 11.525], [2.986, 0.796, 10.618], [8.337, 10.475, 8.038], [10.288, 6.881, 9.349], [7.386, 8.302, 9.086], [4.095, 5.484, 11.295], [7.346, 9.06, 11.53], [5.408, 3.419, 7.641], [9.9, 5.67, 8.343], [2.693, 10.485, 14.179], [6.641, 10.236, 12.354], [10.489, 1.35, 7.626], [3.357, 1.663, 6.346], [5.467, 6.09, 11.954], [8.288, 2.269, 6.706], [1.722, 4.338, 11.915], [2.086, 8.971, 10.493], [3.684, 4.331, 13.669], [7.645, 7.807, 10.567], [9.252, 4.658, 5.856], [2.946, 2.609, 7.627], [0.332, 9.541, 6.195], [5.537, 0.633, 11.514], [2.288, 4.052, 7.955], [7.985, 3.82, 6.388], [8.599, 2.178, 9.342], [8.41, 3.34, 10.466], [4.647, 9.438, 7.427], [2.77, 10.102, 9.527], [0.233, 6.815, 6.173], [1.908, 10.267, 8.145], [6.268, 4.406, 8.631], [8.918, 1.454, 7.944], [4.84, 5.424, 6.024], [3.332, 4.258, 12.053], [10.433, 8.205, 8.422], [4.956, 7.244, 12.959], [6.912, 3.97, 10.064], [7.622, 9.087, 7.701], [9.13, 7.172, 10.474], [4.16, 0.255, 6.574], [5.475, 5.844, 8.598], [0.873, 4.644, 10.558], [4.175, 7.852, 7.18], [10.364, 5.351, 6.811], [8.543, 8.26, 6.648], [1.026, 4.237, 6.954], [4.844, 8.456, 13.975], [3.083, 10.278, 19.152], [4.233, 2.712, 5.43], [8.265, 2.898, 12.001], [5.255, 3.833, 6.045], [8.368, 4.434, 21.618], [6.938, 0.958, 25.357], [7.427, 2.617, 21.308], [6.942, 4.458, 25.367], [1.687, 0.956, 25.358], [9.658, 7.456, 17.718], [2.983, 9.699, 24.989], [0.564, 7.984, 21.742], [7.263, 6.164, 21.321], [9.709, 2.706, 23.598], [5.905, 1.02, 21.733], [8.391, 0.778, 21.348], [6.862, 6.587, 17.344], [9.38, 7.958, 25.41], [6.987, 6.205, 23.406], [4.521, 4.546, 20.272], [4.348, 7.722, 17.966], [6.983, 9.708, 23.4], [1.92, 6.266, 21.297], [0.606, 1.102, 21.429], [9.862, 4.053, 18.029], [5.83, 7.913, 21.771], [6.988, 2.715, 23.404], [3.096, 4.489, 21.703], [9.812, 4.533, 20.129], [1.735, 6.202, 23.406], [2.985, 2.702, 24.991], [6.939, 7.959, 25.359], [7.225, 9.63, 21.226], [5.873, 4.364, 21.744], [8.235, 9.705, 24.984], [4.455, 9.701, 23.598], [0.321, 0.956, 23.884], [8.236, 2.704, 24.988], [0.565, 6.253, 19.857], [8.236, 6.205, 24.991], [2.984, 6.2, 24.993], [0.32, 7.955, 23.885], [4.129, 7.952, 25.416], [4.645, 0.94, 20.148], [4.133, 4.45, 25.418], [3.804, 5.8, 16.076], [5.57, 7.952, 23.888], [5.838, 6.197, 19.911], [4.458, 6.203, 23.605], [9.662, 0.719, 19.56], [1.687, 7.952, 25.361], [0.324, 4.456, 23.888], [8.553, 6.096, 19.735], [1.787, 9.79, 21.225], [9.38, 0.953, 25.409], [9.707, 9.706, 23.592], [1.709, 5.363, 17.341], [4.128, 0.947, 25.411], [1.738, 2.712, 23.404], [3.151, 0.847, 21.53], [0.581, 4.426, 21.776], [3.616, 2.721, 19.946], [4.633, 7.834, 20.08], [5.574, 4.455, 23.892], [9.012, 2.655, 19.984], [2.046, 2.728, 21.319], [6.13, 2.601, 19.58], [4.46, 2.705, 23.604], [1.734, 9.703, 23.402], [9.383, 4.453, 25.412], [5.569, 0.953, 23.886], [8.449, 9.577, 19.494], [9.746, 7.87, 19.913], [1.691, 4.455, 25.366], [0.466, 9.554, 19.723], [9.708, 6.205, 23.602], [3.358, 6.15, 19.87], [8.742, 2.449, 14.68], [4.762, 1.212, 17.894], [1.292, 3.787, 17.67], [0.987, 1.166, 18.268], [2.605, 0.308, 15.764], [8.371, 7.936, 21.458], [2.643, 0.852, 17.628], [6.328, 2.565, 13.771], [0.846, 9.334, 11.914], [10.026, 10.055, 11.152], [9.168, 2.928, 16.519], [8.559, 6.657, 16.574], [4.938, 4.518, 18.091], [5.058, 6.728, 16.721], [3.06, 8.192, 21.25], [9.072, 1.43, 17.566], [6.14, 5.245, 15.314], [5.524, 2.914, 17.642], [0.339, 7.868, 12.547], [5.306, 8.032, 15.471], [3.324, 8.992, 14.001], [5.828, 9.645, 13.604], [4.887, 2.976, 15.85], [5.386, 4.033, 14.366], [1.252, 3.565, 19.54], [8.923, 5.023, 15.943], [6.098, 4.869, 12.788], [5.648, 9.64, 19.877], [8.447, 7.661, 15.224], [2.86, 2.775, 17.437]]}, "run_times": ["melt and quench of 2 cells with the learned potential PET-MAD, 64 runs (175 atoms): 2,414 to 6,155 s each on 4 vCPUs (AMD EPYC, Intel Xeon).", "r²SCAN relaxation, 128 runs (175 atoms): 132 to 1,248 s each on 16 vCPUs (AMD EPYC, Intel Xeon).", "HSE06 single point, 4 runs (175 atoms): 655 to 1,782 s each on 16 vCPUs (AMD EPYC, Intel Xeon)."]}